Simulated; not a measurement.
{"material": "amorphous In₅₂Ga₃₆Sn₁₂ oxide", "family": "amorphous oxide semiconductors", "design": {"base": "In", "second": "Sn", "second_percent": 12, "third": "Ga", "third_percent": 36, "fourth": null, "fourth_percent": 0}, "nominal_atomic_percent": {"Ga": 14.06, "In": 20.31, "O": 60.94, "Sn": 4.69}, "method": "One cell of this glass, which learned potentials quenched from the melt and DFT then relaxed. One cell's values scatter about the glass's. Springs kept the hot anions from pairing. So fast a quench leaves more disorder than a real glass has, and the composition may really crystallise or unmix. VASP then calculated the cells in r²SCAN+rVV10 at one k-point, without spin. A cell counts as relaxed if no force is over 0.15 eV/Å. A learned potential proposes how the ions follow a strain or a field, and directions in which it slides are pinned. That can leave one cell's modulus a fifth too high. The moduli are Voigt's averages, an upper bound. Neighbours are counted within 1.32 times the cation's usual distance to its three nearest anions, and their means are over the cations. The mean bond length averages each kind of bond's median. The formation energy is from the elements' crystals and molecules, whose runs had their own cutoff and k-meshes, with no correction. The electrons' responses are plain r²SCAN's. The spectrum is of independent electrons on a finer mesh, with the empty bands raised by HSE06's shift. Tauc's line is fitted where α is 30,000 to 200,000 per cm, and no gap is given where it ends well below the cells' lowest transitions. The index is at 633 nm, from ε∞ in a finite field, with that spectrum's dispersion.", "check_against_measurements": {"summary": "Against measurements on dense films and bulk glasses of oxides and oxynitrides, this method's mean error, and its root-mean-square error in a change, were: density 1% low and 5% (45 cases); Young's modulus 18% low and 21% (29 cases); index 1% high and 3% (34 cases); dielectric constant κ 3% low and 37% (76 cases); Tauc gap 13% low and 23% (31 cases, and 1 with no value). Over amorphous materials of all sorts, they were 1% high and 2% for 50 bond lengths, and 1% high and 13% for 53 coordination numbers. No formation energy or thermal conductivity was compared.", "properties": {"density": {"bar": "met", "least_change_taken_as_resolved": "12%"}, "Young's modulus": {"bar": "missed, with an error in a change of 21% (23% among films), against a bar of 11% and 64% for predicting no change", "least_change_taken_as_resolved": "26%"}, "refractive index": {"bar": "missed, with an error in a change of 4.1% among films, against a bar of 3.5% and 19% for predicting no change", "least_change_taken_as_resolved": "7%"}, "dielectric constant κ": {"bar": "missed, with an error in a change of 37% (45% among films), against a bar of 15% and 90% for predicting no change", "least_change_taken_as_resolved": "57%"}, "mean bond length": {"bar": "missed, with an error in a change of 2.7% among films, against a bar of 2% and 22% for predicting no change", "least_change_taken_as_resolved": "4%"}, "mean coordination number": {"bar": "missed, with an error in a change of 13% (15% among films), against a bar of 10% and 69% for predicting no change", "least_change_taken_as_resolved": "17%"}}}, "atoms_in_the_cell": {"Ga": 14, "In": 20, "O": 61, "Sn": 5}, "density_g_per_cm3": 6.478, "youngs_modulus_gpa": 130.399, "mean_coordination": 5.41, "mean_bond_length_angstrom": 2.066, "formation_energy_ev_per_atom": -1.87, "bulk_modulus_gpa": 118.153, "shear_modulus_gpa": 49.541, "failures": [], "structure_from_the_learned_potential": {"cubic_cell_side_angstrom": 10.782, "positions_angstrom": {"Ga": [[3.456, 1.175, 7.381], [7.55, 9.509, 6.904], [9.616, 5.867, 10.047], [2.815, 3.514, 4.773], [9.423, 3.022, 10.19], [6.437, 1.609, 7.832], [3.942, 1.977, 2.301], [10.416, 3.692, 4.786], [3.967, 8.462, 2.091], [0.656, 0.98, 10.0], [7.729, 1.667, 4.755], [8.565, 3.784, 7.211], [6.52, 1.971, 0.232], [6.596, 4.483, 9.718]], "In": [[1.237, 4.015, 1.43], [1.483, 0.774, 4.581], [5.283, 7.69, 9.782], [2.137, 6.433, 9.856], [10.356, 6.818, 6.487], [9.597, 1.242, 2.315], [2.843, 8.945, 7.187], [4.123, 5.89, 7.05], [4.725, 5.062, 1.94], [9.789, 9.283, 4.346], [0.82, 9.379, 1.421], [1.021, 3.683, 7.672], [5.594, 7.81, 4.649], [3.832, 0.106, 10.36], [6.744, 10.426, 2.423], [8.07, 10.138, 10.212], [2.392, 6.85, 4.189], [10.36, 6.538, 2.834], [4.819, 0.178, 4.911], [7.395, 6.692, 7.778]], "O": [[2.755, 2.614, 1.011], [4.02, 3.557, 3.282], [6.052, 9.479, 5.838], [8.367, 10.711, 3.743], [1.877, 0.12, 0.287], [0.429, 4.887, 6.102], [7.47, 7.288, 3.651], [4.311, 6.846, 3.055], [7.77, 5.894, 9.716], [1.171, 8.123, 10.456], [5.13, 1.479, 6.594], [4.272, 8.956, 0.354], [1.46, 2.597, 9.398], [9.735, 4.238, 8.797], [0.518, 5.272, 10.618], [4.104, 1.936, 9.044], [3.132, 5.176, 5.38], [8.737, 8.329, 6.044], [5.118, 9.404, 3.242], [7.482, 3.417, 5.563], [3.672, 7.697, 5.731], [6.588, 0.764, 9.499], [3.313, 0.898, 3.586], [10.133, 10.028, 10.658], [2.251, 8.479, 2.666], [0.372, 0.048, 2.941], [10.665, 10.723, 5.674], [5.729, 6.47, 0.643], [3.562, 7.415, 8.589], [2.732, 4.786, 8.479], [2.916, 10.655, 5.941], [7.199, 8.854, 0.926], [9.714, 7.187, 8.708], [6.746, 8.549, 8.493], [5.575, 5.706, 8.572], [1.188, 2.909, 4.03], [9.133, 6.152, 1.125], [9.659, 1.462, 9.269], [5.298, 3.598, 0.005], [7.084, 3.293, 8.242], [9.402, 5.096, 4.009], [5.11, 1.03, 1.141], [3.133, 5.154, 0.447], [3.731, 10.34, 8.386], [7.841, 0.786, 6.631], [0.387, 7.528, 4.68], [8.58, 5.549, 6.558], [7.885, 0.841, 1.079], [6.099, 6.155, 5.855], [7.764, 3.362, 0.075], [1.342, 5.484, 2.85], [9.287, 2.389, 3.984], [10.037, 2.648, 6.659], [10.518, 2.541, 0.871], [6.189, 1.307, 3.773], [2.426, 2.486, 6.402], [0.787, 10.735, 8.349], [1.032, 8.018, 7.499], [6.707, 5.005, 2.701], [8.978, 9.865, 8.227], [9.904, 8.476, 2.405]], "Sn": [[3.328, 3.464, 10.008], [7.383, 6.893, 1.665], [9.895, 0.716, 7.336], [0.001, 8.901, 9.012], [7.464, 5.221, 4.575]]}}, "structure_relaxed_by_dft": {"cubic_cell_side_angstrom": 10.747, "positions_angstrom": {"Ga": [[3.421, 1.181, 7.347], [7.513, 9.507, 6.88], [9.597, 5.856, 10.017], [2.806, 3.497, 4.757], [9.406, 3.032, 10.163], [6.348, 1.63, 7.812], [3.985, 1.952, 2.31], [10.383, 3.679, 4.761], [3.946, 8.417, 2.087], [0.639, 0.991, 10.016], [7.676, 1.654, 4.726], [8.519, 3.764, 7.188], [6.526, 1.973, 0.227], [6.571, 4.505, 9.718]], "In": [[1.257, 3.948, 1.474], [1.458, 0.775, 4.57], [5.275, 7.681, 9.758], [2.129, 6.403, 9.834], [10.324, 6.79, 6.465], [9.557, 1.219, 2.302], [2.845, 8.923, 7.175], [4.109, 5.874, 7.038], [4.722, 5.028, 1.935], [9.727, 9.232, 4.325], [0.815, 9.341, 1.424], [1.004, 3.684, 7.654], [5.578, 7.787, 4.642], [3.833, 0.116, 10.331], [6.703, 10.386, 2.386], [8.036, 10.094, 10.15], [2.384, 6.812, 4.193], [10.341, 6.505, 2.812], [4.778, 0.172, 4.88], [7.375, 6.695, 7.737]], "O": [[2.794, 2.587, 1.008], [4.029, 3.54, 3.287], [5.988, 9.458, 5.846], [8.297, 10.665, 3.746], [1.89, 0.105, 0.306], [0.452, 4.879, 6.063], [7.45, 7.278, 3.637], [4.311, 6.805, 3.054], [7.752, 5.914, 9.675], [1.16, 8.086, 10.431], [5.081, 1.519, 6.516], [4.254, 8.928, 0.356], [1.495, 2.57, 9.353], [9.719, 4.24, 8.755], [0.518, 5.217, 10.618], [4.162, 1.98, 8.961], [3.143, 5.15, 5.373], [8.666, 8.279, 6.029], [5.09, 9.373, 3.231], [7.43, 3.397, 5.548], [3.662, 7.671, 5.717], [6.558, 0.757, 9.464], [3.276, 0.873, 3.556], [10.106, 10.019, 10.628], [2.227, 8.418, 2.665], [0.356, 0.027, 2.947], [10.596, 10.687, 5.651], [5.719, 6.419, 0.623], [3.547, 7.405, 8.578], [2.727, 4.774, 8.442], [2.879, 10.615, 5.923], [7.165, 8.809, 0.891], [9.692, 7.179, 8.683], [6.744, 8.561, 8.492], [5.555, 5.704, 8.552], [1.182, 2.909, 3.954], [9.107, 6.108, 1.124], [9.605, 1.476, 9.222], [5.292, 3.581, 0.041], [7.045, 3.298, 8.243], [9.37, 5.082, 3.99], [5.126, 0.995, 1.132], [3.135, 5.139, 0.449], [3.748, 10.322, 8.364], [7.793, 0.801, 6.616], [0.376, 7.501, 4.663], [8.559, 5.526, 6.534], [7.873, 0.828, 1.058], [6.077, 6.127, 5.846], [7.763, 3.386, 0.113], [1.357, 5.45, 2.857], [9.239, 2.386, 3.949], [9.999, 2.65, 6.619], [10.527, 2.468, 0.844], [6.131, 1.324, 3.715], [2.361, 2.465, 6.361], [0.805, 10.722, 8.328], [1.035, 7.99, 7.466], [6.699, 4.969, 2.694], [8.969, 9.834, 8.189], [9.851, 8.439, 2.376]], "Sn": [[3.334, 3.456, 9.969], [7.368, 6.868, 1.653], [9.864, 0.728, 7.315], [0.019, 8.888, 8.979], [7.435, 5.194, 4.564]]}}, "run_times": ["melt and quench on the learned potential PET-MAD-S 1.6 (with VASP's single points, to correct its pressure), 6 runs (97 to 100 atoms): 2,939 to 4,305 s each on 16 vCPUs (AMD EPYC, Intel Xeon).", "r²SCAN+rVV10 relaxation in VASP, 6 runs (97 to 100 atoms): 3,831 to 14,358 s each on 16 vCPUs (AMD EPYC, Intel Xeon).", "r²SCAN response to a field in VASP, 4 runs (97 to 100 atoms): 1,995 to 3,028 s each on 16 vCPUs (AMD EPYC, Intel Xeon).", "r²SCAN+rVV10 force constants in VASP, 4 runs (97 to 100 atoms): 1,370 to 2,775 s each on 16 vCPUs (AMD EPYC, Intel Xeon).", "r²SCAN+rVV10 elastic constants in VASP, 6 runs (97 to 100 atoms): 1,367 to 4,786 s each on 16 vCPUs (AMD EPYC).", "HSE06 levels in VASP, 4 runs (97 to 100 atoms): 305 to 620 s each on 16 vCPUs (AMD EPYC).", "r²SCAN optical spectrum in VASP, 4 runs (97 to 100 atoms): 1,088 to 1,544 s each on 16 vCPUs (Intel Xeon)."]}